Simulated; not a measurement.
{"formula": "CaHfIr2", "space_group": "P4/mmm", "property": "electric field gradients and quadrupole couplings", "method": {"name": "r²SCAN", "program": "dft", "known_error": "These runs use's own PAW data, which differ from the ground state's."}, "notes": ["The gradients are for atoms at rest. Vzz is the tensor's principal value of largest size. A coupling is the size of eQVzz/h, for the isotope's tabulated quadrupole moment Q (Stone, IAEA, INDC(NDS)-0833, 2021).", "Spin–orbit coupling is left out, which can move the gradients at and beside Hf and Ir. In our tests it moved some heavy elements' by next to nothing, and Bi's in Bi₂Se₃ by over half."], "caution": "Some of these results are doubtful; see the notes after them.", "values": {"sites": {"Ca": {"Vzz_1e21_V_per_m2": -2.4, "asymmetry": 0.0, "isotope": "43Ca", "quadrupole_coupling_size_MHz": 2.37, "highest_NQR_line_MHz": 0.507}, "Hf": {"Vzz_1e21_V_per_m2": -2.5, "asymmetry": 0.0, "isotope": "177Hf", "quadrupole_coupling_size_MHz": 204, "highest_NQR_line_MHz": 43.7}, "Ir": {"Vzz_1e21_V_per_m2": 10.6, "asymmetry": 0.0, "Vzz_axis": "along c", "isotope": "191Ir", "quadrupole_coupling_size_MHz": 209, "highest_NQR_line_MHz": 105}}}, "structure": {"cell": {"a": 3.218, "c": 7.161}, "sites": [["Ca", "1a", 0, 0, 0], ["Hf", "1b", 0, 0, 0.5], ["Ir", "2h", 0.5, 0.5, 0.2833]], "relaxed_in": "r²SCAN", "starting_structure": "a calculated one from the Open Quantum Materials Database"}, "ground_state": {"method": "r²SCAN", "program": "dft", "energy_above_hull_meV_per_atom": 0, "magnetic_order": "none"}, "notes_on_the_results": {"notes": ["By Löwdin's projections in the DFT code, Ir's d orbitals hold 8.11 electrons, and dxy + dx²−y² − (dxz + dyz)/2 − dz² is −0.10, with z along the axis of Vzz. These counts move charge from anions to cations, so they compare only between sites with like neighbours, and to about 0.03 electron. A positive imbalance makes Vzz more positive, but uneven p orbitals, which aren't counted, often outweigh it.", "The gradient at Ir is less sure than the known error says.", "At Ca and Hf, a coarser mesh of k-points may change the gradient by up to a quarter, or by 0.04 × 10²¹ V/m² where it is small."]}, "run_times": {"this_property": ["r²SCAN single point with electric field gradients (4 atoms, 13,520 k-points): 5.0 min on 4 vCPUs (Intel Xeon).", "r²SCAN single point with electric field gradients on a coarser k-mesh as a check (4 atoms, 5,184 k-points): 40 s on 4 vCPUs (Intel Xeon).", "r²SCAN single point (4 atoms, 2,890 k-points): 23 s on 4 vCPUs (AMD EPYC).", "Together these used 24 vCPU-minutes."]}}